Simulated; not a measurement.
{"formula": "Y6RhSb2", "space_group": "P-62m", "property": "surface energy and work function", "of": {"face": "(1 1 -2 0)", "terminations": ["Y, with 2 Y at 0.33 Å beneath it as cut", "2 Y, with RhSb2 at 1.00 Å beneath it as cut"]}, "method": {"name": "r²SCAN+rVV10 on a slab", "program": "dft", "known_error": "In our r²SCAN tests on four faces of Fe and Ni, work functions were 0.25 to 1.0 eV too low, and Fe's mean surface energy matched measurement; other magnets' are untested."}, "notes": ["The slab was started in the crystal's magnetic order, and no other was tried at the face.", "The surface stress is rough: in our test on one face of a metal, it went from 0.8 to 1.9 N/m with the mesh and the thickness.", "The moments are sizes, for each element's outermost atoms, however deep those lie. Each is within a sphere whose radius is about 0.4 of its atom's shortest bond, so a change in that bond at the face changes the value by that alone.", "The cut breaks 17.0 Y–Y (3.56 to 3.59 Å), 13.6 Y–Sb (3.20 to 3.25 Å) and 1.7 Y–Rh (3.33 Å) bonds per nm², for the two new faces together.", "The slab's two sides differ, so its energy and stress are their means, and any pair of numbers is in the order of the terminations.", "The slab is bare and stoichiometric. A learned potential (PET-OMat) chose its cut and starting positions, from which r²SCAN+rVV10 relaxed it, with its middle held. A reconstruction may have been missed, and no other thickness was tried.", "The values leave out spin–orbit coupling.", "The remaining notes are on the crystal's structure and ground state.", "r²SCAN+rVV10 can give a metal moments that are too large, or that the real one lacks, and can choose the wrong order."], "values": {"mean_surface_energy_J_per_m2": 1.13, "work_function_eV": [3.23, 3.05], "mean_tensile_surface_stress_averaged_over_directions_N_per_m": 1.1, "outer_atoms_move_out_from_slab_middle_A": [{"Y": 0.12}, {"Y": 0.03}], "moment_within_spheres_of_topmost_atoms_μB": [{"Y": 0.01}, {"Y": 0.07}], "their_moment_within_spheres_in_the_crystal_μB": [{"Y": 0.15}, {"Y": 0.15}]}, "structure": {"cell": {"a": 8.263, "c": 4.118}, "sites": [["Y", "3f", 0.403, 0, 0], ["Y", "3g", 0.7587, 0, 0.5], ["Rh", "1a", 0, 0, 0], ["Sb", "2d", "1/3", "2/3", 0.5]], "relaxed_in": "r²SCAN+rVV10", "starting_structure": "a calculated one from the Open Quantum Materials Database", "slab": {"atoms": 27, "thickness_A": 12.4, "surface_cell": {"a": 4.12, "b": 14.31, "gamma": 90.0}}}, "ground_state": {"method": "r²SCAN+rVV10", "program": "dft", "energy_above_hull_meV_per_atom": 9, "magnetic_order": "ferromagnetic"}, "run_times": {"this_property": ["The learned potential PET-OMat, first guess at the structure, which DFT may not use (9 atoms): 10 s on 4 vCPUs (AMD EPYC).", "The learned potential PET-OMat, screening and relaxations of candidate slabs, 3 runs (at most 96 atoms): from 22 s (1 face) to 3.5 min (9 faces) on 16 vCPUs (AMD EPYC), summing to 4.6 min.", "r²SCAN+rVV10 relaxation in a fixed cell, 3 runs (spin-polarised, cell with vacuum): from 2.7 min (18 atoms, 45 k-points, 6 steps) to 4.4 min (27 atoms, 27 k-points, 4 steps) on 16 vCPUs, summing to 11 min.", "r²SCAN+rVV10 single point, 6 runs (spin-polarised): from 74 s (9 atoms, 784 k-points) to 9.2 min (27 atoms, 56 k-points, cell with vacuum) on 16 vCPUs (Intel Xeon), summing to 21 min.", "Together these used 9.6 vCPU-hours.", "These runs were for 3 cuts of its faces together."]}}